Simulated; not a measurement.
{"formula": "V2Co2GaSb", "space_group": "I-42d", "property": "magnetic ground state among collinear orders", "method": {"name": "r²SCAN", "program": "dft", "known_error": "On insulators without a U in our tests, it told rightly whether a magnet has a net moment or is an antiferromagnet in 124 of 135, missed measured ordered moments by 0.4 μB on average, and gave an order to 9 of 22 that really have none. Its competing phases and elements may have used one too. Put on one zero, their energies agreed within 0.13 meV per atom in nine of ten, but about one magnetic run in fifty ended in another state."}, "notes": ["The values leave out spin–orbit coupling.", "r²SCAN puts the magnetic metals Cr, Fe and Co too low in energy beside many of their compounds, so one that has been made can seem unstable, most of all where that element is among its competing phases.", "In an intermetallic compound, boride, carbide or silicide of a transition metal, the gap in r²SCAN can be too wide as well as too narrow."], "structure": {"cell": {"a": 5.632, "c": 11.236}, "sites": [["V", "8c", 0, 0, 0.2418], ["Co", "8d", 0.2421, 0.25, 0.125], ["Ga", "4a", 0, 0, 0], ["Sb", "4b", 0, 0, 0.5]], "relaxed_in": "r²SCAN", "starting_structure": "a calculated one from the Open Quantum Materials Database"}, "values": {"magnetic_order": "none", "kind_of_order_is_decided_in_this_method": true, "net_moment_μB_per_formula_unit": 0.0}, "ground_state": {"method": "r²SCAN", "program": "dft", "energy_above_hull_meV_per_atom": 82}, "notes_on_the_results": {"notes": ["No moments survive from a start with parallel spins."]}}